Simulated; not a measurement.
{"formula": "LiBa2Si3", "space_group": "Fddd", "property": "Seebeck coefficient against doping and temperature", "of": {"carriers": "holes"}, "method": {"name": "Boltzmann equation at a constant relaxation time, on HSE06's bands with spin–orbit coupling, as our own script fitted them to its levels and r²SCAN's", "program": "The DFT code and BoltzTraP2 26.3.1", "known_error": "In our tests on 16 doped crystals with gaps under 1 eV in r²SCAN, it missed 66 measured coefficients by 20 μV/K in the median, and nine in ten by under 70. Our checks add no k-points between the lines that a note describes, so a value can occasionally be off by several times what they show, above all where many bands cross near an edge, as in a supercell."}, "notes": ["The undoped values hang on the gap, and the coefficient above all on the assumption that electrons and holes have the same relaxation time.", "Each mass is that of one parabolic band with as many holes and the same conductivity or Seebeck coefficient. Those are of the holes alone, and count the undoped crystal's own among them.", "The values without an axis are for grains of all orientations side by side.", "While one sign of carrier conducts, the coefficient depends on how the relaxation time changes with energy, and not on its length. The second set of values has scattering in proportion to the density of states, which in doped crystals missed measurements by more, nearly always falling short, and sometimes had the wrong sign.", "The highest power factor is sought among the dopings of 10¹⁷ to 10²¹ per cm³ that give the coefficient the carriers' own sign, and leave the Fermi level within 0.5 eV of the gap.", "Doping only moves the Fermi level in the static crystal's bands, which is crude at 10²¹ per cm³. Phonon drag and polarons are left out, and whether the crystal can be so doped or so heated isn't calculated."], "caution": "Some of these results are doubtful; see the notes after them.", "structure": {"origin_choice": 2, "cell": {"a": 8.743, "b": 15.2, "c": 19.535}, "sites": [["Li", "16f", 0.125, 0.2926, 0.125], ["Ba", "16g", 0.125, 0.125, 0.0007], ["Ba", "16g", 0.125, 0.125, 0.4997], ["Si", "16f", 0.125, 0.4677, 0.125], ["Si", "32h", 0.1112, 0.2966, 0.8788]], "relaxed_in": "r²SCAN", "starting_structure": "a calculated one from the Materials Project"}, "values": {"net_doping_per_cm3": [1e+18, 1e+19, 1e+20, 1e+21], "seebeck_coefficient_microvolt_per_K": {"300 K": [576, 417, 222, 51], "600 K": [-86, 93, 268, 81], "900 K": [-53, -30, 144, 105]}, "seebeck_coefficient_with_scattering_by_density_of_states_microvolt_per_K": {"300 K": [532, 390, 200, 29], "600 K": [-58, 98, 244, 62], "900 K": [2, 21, 153, 84]}, "seebeck_coefficient_by_axis_microvolt_per_K": {"a": {"300 K": [null, null, 246, 41], "600 K": [-219, null, 264, 69], "900 K": [-159, -140, 58, 98]}, "b": {"300 K": [563, 399, 206, 63], "600 K": [-102, 78, 266, 96], "900 K": [-66, -43, 139, 115]}, "c": {"300 K": [null, null, null, 43], "600 K": [null, 253, 273, 72], "900 K": [105, 124, 216, 97]}}, "conductivity_over_relaxation_time_1e18_per_ohm_m_s": {"300 K": [0.016, 0.16, 1.6, 16], "600 K": [0.37, 0.38, 1.6, 14], "900 K": [1.7, 1.7, 2.1, 12]}, "conductivity_over_relaxation_time_by_axis_1e18_per_ohm_m_s": {"a": {"300 K": [null, null, 0.89, 11], "600 K": [0.35, 0.31, 1.0, 9.0], "900 K": [1.6, 1.6, 1.6, 7.4]}, "b": {"300 K": [0.023, 0.22, 2.2, 19], "600 K": [0.49, 0.5, 2.0, 18], "900 K": [2.3, 2.3, 2.8, 16]}, "c": {"300 K": [null, null, null, 18], "600 K": [0.27, 0.33, 1.7, 15], "900 K": [1.3, 1.3, 2.0, 12]}}, "undoped_seebeck_coefficient_microvolt_per_K": {"300 K": -324, "600 K": -106, "900 K": -55}, "undoped_seebeck_coefficient_with_scattering_by_density_of_states_microvolt_per_K": {"300 K": -390, "600 K": -76, "900 K": 0}, "undoped_seebeck_coefficient_by_axis_microvolt_per_K": {"a": {"300 K": -534, "600 K": -234, "900 K": -161}, "b": {"300 K": -291, "600 K": -122, "900 K": -68}, "c": {"300 K": null, "600 K": null, "900 K": 103}}, "undoped_conductivity_over_relaxation_time_1e18_per_ohm_m_s": {"300 K": 0.0055, "600 K": 0.38, "900 K": 1.7}, "undoped_conductivity_over_relaxation_time_by_axis_1e18_per_ohm_m_s": {"a": {"300 K": 0.006, "600 K": 0.36, "900 K": 1.6}, "b": {"300 K": 0.0072, "600 K": 0.5, "900 K": 2.3}, "c": {"300 K": 0.0034, "600 K": 0.27, "900 K": 1.3}}, "undoped_carriers_of_each_sign_per_cm3": {"300 K": 1e+17, "600 K": 9.3e+18, "900 K": 5.5e+19}, "fermi_level_below_the_valence_band_top_eV": {"300 K": [-0.12, -0.06, 0.01, 0.15], "600 K": [-0.17, -0.15, -0.04, 0.14], "900 K": [-0.16, -0.16, -0.1, 0.12]}, "conductivity_mass_in_electron_masses": {"300 K": [1.8, 1.8, 1.8, 1.7], "600 K": [1.8, 1.8, 1.8, 2.0], "900 K": [2.0, 2.0, 2.0, 2.4]}, "seebeck_mass_in_electron_masses": {"300 K": [2.6, 2.6, 2.5, 1.7], "600 K": [2.1, 2.1, 2.0, 1.4], "900 K": [1.7, 1.7, 1.7, 1.3]}, "highest_power_factor_over_relaxation_time_1e10_W_per_m_K2_s": {"300 K": 9.0, "600 K": 16, "900 K": 17}, "doping_at_that_power_factor_per_cm3": {"300 K": 2e+20, "600 K": 3e+20, "900 K": 5e+20}, "seebeck_coefficient_at_that_power_factor_microvolt_per_K": {"300 K": 151, "600 K": 173, "900 K": 155}, "gap_of_these_bands_eV": 0.34}, "ground_state": {"method": "r²SCAN", "program": "dft", "energy_above_hull_meV_per_atom": 0, "magnetic_order": "none"}, "notes_on_the_results": {"notes": ["The bands are r²SCAN's, corrected by a fit to HSE06's own levels at 34 k-points. Near the edges the fit misses a point that is left out of it by about 8 meV, on average.", "The bands have a gap of 0.34 eV, against a gap of 0.22 eV in r²SCAN with spin–orbit coupling. HSE06 was made self-consistent on a thin k-mesh, which can widen a narrow gap by about 0.05 eV.", "Within 0.3 eV of their top, the valence bands have maxima at Γ (one valley).", "The sums count the calculated bands' states within 1.2 eV of the band edges, with BoltzTraP2's limit on the Fermi function's argument (fd._FD_XMAX) set to 60. For the second set, our script finds the mean squared velocity at each energy in bins of 0.005 meV, on up to eight randomly shifted k-meshes.", "BoltzTraP2 interpolated the bands from 401 k-points that symmetry leaves distinct, and misses further points near the edges by about 3 meV. The crystal's lattice planes lie up to 9.8 Å apart, so each k-point near a band edge was put on a line of 12 across the zone, at right angles to those planes. As a check, the sums were repeated with lines of half as many, and with a Fourier series that is smoother from one line to the next, each time with other random shifts. That changes the given tables of Seebeck coefficients and conductivities by 5% or less, with a coefficient's size taken as at least 86 μV/K and at most 500. Any that it changes by over 5%, or doesn't give, is null, as is an axis's coefficient wherever its conductivity is. So is any mass or power factor that rests on one, or itself changes by over 10%, or whose best doping isn't settled.", "The undoped crystal's own electrons and holes change the coefficient by 10 μV/K or more up to 10¹⁸ per cm³ at 300 K, up to 10²⁰ at 600 K and up to 10²⁰ at 900 K, and the second set's often at heavier doping and lower temperature too. Those values, of which some even have their sign reversed, hang on the gap, and on giving electrons and holes the same relaxation time.", "The remaining notes are on the crystal's structure and ground state.", "Learned potentials relaxed some other structures of this formula and put them higher, and DFT didn't calculate them, so one may still be lower.", "In r²SCAN, a gap as narrow as this crystal's is often half the real one, or less."]}, "run_times": {"this_property": ["r²SCAN+SOC single point with band energies, 7 runs (24 atoms, 32 k-points): from 22 s (bands at 4 k-points) to 60 s (bands at 77 k-points) on 16 vCPUs, summing to 4.8 min.", "Gaussian-process model of a hybrid's correction to the bands, 3 runs: 1 to 2 s each on 4 vCPUs (AMD EPYC), summing to 4 s.", "HSE06+SOC single point with band energies, 3 runs (24 atoms, 9 k-points, light settings): from 2.1 min (bands at 9 k-points) to 3.1 min (bands at 12 k-points) on 32 vCPUs (Intel Xeon), summing to 7.3 min.", "r²SCAN+SOC single point with band energies, 3 runs (24 atoms, 32 k-points, bands at 88 k-points): 84 s to 3.4 min each on 16 vCPUs (Intel Xeon), summing to 7.4 min.", "BoltzTraP2, band interpolation and Boltzmann transport, 3 runs (24 atoms, 14 bands): from 12 s (401 irreducible k-points) to 26 s (292 irreducible k-points) on 4 vCPUs (AMD EPYC), summing to 59 s.", "BoltzTraP2, band interpolation and search for valleys (24 atoms, 14 bands, 143 irreducible k-points): 6 s on 4 vCPUs (AMD EPYC).", "Together these used 7.2 vCPU-hours."]}}